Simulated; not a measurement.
{"formula": "Ba3WO5I2", "space_group": "Cmcm", "property": "relaxed structure and formation energy", "method": {"name": "r²SCAN", "program": "dft", "known_error": "On oxides and halides in our tests, it missed measured formation enthalpies by 0.07 eV per atom and volumes by 1% on average. Its competing phases and elements may have used any of our builds. Put on one zero, their energies agreed within 0.13 meV per atom in nine of ten, but about one magnetic run in fifty ended in another state."}, "notes": ["A learned potential took the relaxation's first steps, and DFT finished it. No distortion of lower symmetry was looked for, except any that an order of spins or orbitals brings, so the crystal may be unstable against one.", "The values with spin–orbit coupling rest on a further run, with no atom moved. All the others leave it out.", "The hull is built from a list of measured and predicted phases of these elements, in the same method. Most of those were relaxed by a learned potential and then loosely by DFT, which in a few left the potential's cell as it was.", "In our tests the cohesive energies of 22 transition metals missed by 0.4 eV per atom on average, and a compound carries its elements' errors in proportion.", "A label such as Ba1 counts that element's sites, in the structure's order.", "The formation energy is relative to bcc Ba, bcc W, O₂ molecules and solid I₂.", "Our list of phases has no other structure of this formula, so none was compared.", "In a wide-gap oxide of Ti, V, Nb, Ta, Mo or W, the gap in r²SCAN is typically 0 to 15% below the measured edge of absorption, by our tests.", "With spin–orbit coupling a gap in r²SCAN is usually too narrow, so it needn't be nearer the real one than the gap without."], "values": {"formation_energy_eV_per_atom": -2.728, "energy_above_hull_meV_per_atom": 0, "cohesive_energy_eV_per_atom": 5.53, "band_gap_eV": 3.82, "gap_is_direct": false, "least_direct_gap_eV": 3.84, "density_g_per_cm3": 5.75, "volume_Å3_per_atom": 24.41, "magnetic_order": "none", "formation_energy_with_spin_orbit_eV_per_atom": -2.718, "band_gap_with_spin_orbit_eV": 3.54, "least_direct_gap_with_spin_orbit_eV": 3.54, "dimensions_of_bonding": 3, "is_polar": false, "nearest_neighbours_Å": {"W–O": 1.72, "Ba–O": 2.64, "Ba–I": 3.48, "O–I": 3.5}, "neighbours": {"Ba1": "4 O at 2.67 Å and 4 I (2 at 3.48 and 2 at 3.51 Å) [BaO₄I₄ square antiprism]", "Ba2": "4 O (2 at 2.64 and 2 at 2.68 Å), 4 I (1 at 3.62, 2 at 3.88 and 1 at 4.06 Å) and 1 W at 3.69 Å [distorted BaO₄I₄ square antiprism; 2 more O at 3.98 Å]", "W": "5 O (1 at 1.72 and 4 at 1.92 Å) [WO₅ square pyramid]", "O1": "1 W at 1.72 Å", "O2": "1 W at 1.92 Å and 3 Ba (1 at 2.64, 1 at 2.67 and 1 at 2.68 Å)", "I1": "2 O at 3.50 Å and 6 Ba (2 at 3.51 and 4 at 3.88 Å)", "I2": "6 Ba (2 at 3.48, 2 at 3.62 and 2 at 4.06 Å)"}, "shortest_distances_of_other_pairs_Å": {"Ba–W": 3.65}, "lowest_mixture_of_other_formulas": [{"formula": "Ba3W2O9", "space_group": "R-3c", "share_of_atoms": 0.424, "formation_energy_eV_per_atom": -2.919, "structure_is_from": "the Materials Project"}, {"formula": "Ba4OI6", "space_group": "P6_3mc", "share_of_atoms": 0.333, "formation_energy_eV_per_atom": -2.297, "structure_is_from": "the Materials Project"}, {"formula": "Ba2WO5", "space_group": "Pnma", "share_of_atoms": 0.242, "formation_energy_eV_per_atom": -2.951, "structure_is_from": "the Materials Project"}], "energy_above_that_mixture_meV_per_atom": -9}, "structure": {"cell": {"a": 6, "b": 15.154, "c": 11.812}, "sites": [["Ba", "4c", 0, 0.1252, 0.25], ["Ba", "8f", 0, 0.3398, 0.0335], ["W", "4c", 0, 0.7622, 0.25], ["O", "4c", 0, 0.8759, 0.25], ["O", "16h", 0.2181, 0.2699, 0.6386], ["I", "4a", 0, 0, 0], ["I", "4c", 0, 0.5087, 0.25]], "relaxed_in": "r²SCAN", "before_relaxation": {"source": "a guess, made by putting other elements into another crystal's structure, and relaxing or resizing it with learned potentials", "space_group": "Cmcm", "cell": {"a": 6.009, "b": 14.962, "c": 11.837}, "sites": [["Ba", "4c", 0, 0.1246, 0.25], ["Ba", "8f", 0, 0.3402, 0.0331], ["W", "4c", 0, 0.7636, 0.25], ["O", "4c", 0, 0.8789, 0.25], ["O", "16h", 0.2175, 0.269, 0.6391], ["I", "4a", 0, 0, 0], ["I", "4c", 0, 0.5072, 0.25]]}}, "notes_on_the_results": {"notes": ["Through its 4 O and 4 I, Ba1 shares faces with 4 Ba, edges with 6 Ba and 2 W, and corners with 4 Ba. Through its 4 O and 4 I, Ba2 shares faces with 3 Ba, edges with 5 Ba and 1 W, and corners with 8 Ba and 2 W. Through its 5 O, W shares edges with 4 Ba, and corners with 4 Ba.", "The relaxed crystal is itself among the listed phases, one built by analogy with a form of Ba₃WO₅Cl₂.", "No moments survive from a start with parallel spins.", "The band gap is indirect, from the zone-boundary point k = (0, 1, 0) to Γ. The least direct gap lies at the zone-boundary point k = (0, 1, 0). Here k is in the reciprocal axes of the conventional cell."]}, "run_times": {"relaxation_and_ground_state": ["The learned potential PET-MAD, first guess at the structure, which DFT may not use (22 atoms): 11 s on 4 vCPUs (Intel Xeon).", "r²SCAN single point, 2 runs (22 atoms): 12 s (12 k-points) and 92 s (16 k-points, spin-polarised) on 4 vCPUs (Intel Xeon).", "r²SCAN single point (22 atoms, 80 k-points): 15 s on 16 vCPUs (Intel Xeon).", "r²SCAN relaxation (22 atoms, 16 k-points, 5 steps): 10 s on 16 vCPUs (AMD EPYC).", "r²SCAN single point with band energies, 2 runs (22 atoms, 16 k-points): 12 s (bands at 30 k-points) and 13 s (bands at 49 k-points) on 16 vCPUs (Intel Xeon).", "r²SCAN single point with band energies (22 atoms, 16 k-points, bands at 15 k-points): 31 s on 4 vCPUs (Intel Xeon).", "r²SCAN+SOC single point with band energies, 2 runs (22 atoms, 12 k-points): 19 s (bands at 9 k-points) and 1.8 min (with a search for the band edges over many further k-points) on 16 vCPUs (Intel Xeon).", "Together these used 56 vCPU-minutes."]}}